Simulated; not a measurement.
{"formula": "Sc4MgIr2Cu", "space_group": "R-3m", "property": "Bader charges", "method": {"name": "r²SCAN, with Bader's analysis of the density", "program": "our DFT code", "known_error": "In our tests on over 100 crystals, our DFT code's and VASP's mean charges of an element differed by 0.01 e in the median, and by about 0.3 e at most, in perchlorates, where our DFT code's match a calculation with all the electrons."}, "notes": ["Sites are numbered by element in the order of the structure's list, and are given only where an element's atoms differ by 0.05 e or more.", "A Bader charge is not an oxidation state: in a salt it's usually smaller, and in an alloy it also counts how the atoms share the space.", "Our own script averages the atoms' charges, and gives any maximum of the density on a bond between two like atoms of a non-metal or metalloid to those atoms.", "Electrons between the atoms, as in an electride, count as an atom's unless the density has a maximum there.", "The values leave out spin–orbit coupling."], "values": {"mean_charges_e": {"Sc": 1.51, "Mg": 1.38, "Ir": -3.23, "Cu": -0.96}, "charges_of_unlike_sites_e": {"Sc1": 1.54, "Sc2": 1.48}, "mean_basin_volumes_Å3": {"Sc": 11.0, "Mg": 6.8, "Ir": 35.5, "Cu": 18.8}}, "structure": {"cell": {"a": 4.63, "c": 22.753}, "sites": [["Sc", "6c", 0, 0, 0.129], ["Sc", "6c", 0, 0, 0.3797], ["Mg", "3a", 0, 0, 0], ["Ir", "6c", 0, 0, 0.2519], ["Cu", "3b", 0, 0, 0.5]], "relaxed_in": "r²SCAN", "starting_structure": "a calculated one from the Alexandria database"}, "ground_state": {"method": "r²SCAN", "program": "our DFT code", "energy_above_hull_meV_per_atom": 22, "magnetic_order": "none"}, "run_times": {"this_property": ["Our DFT code, r²SCAN single point with Bader charges (8 atoms, 784 k-points): 21 s on 4 vCPUs (AMD EPYC)."]}}